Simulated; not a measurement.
{"material": "amorphous ZrO₂ on Ge", "family": "amorphous insulators on silicon, germanium and other cubic channels", "design": {"channel": "Ge", "host": "Zr", "guest": "Zr", "share": 0.4, "nitrogen": 0}, "what": "one periodic stack of amorphous ZrO₂ and Ge(001), with two interfaces", "formula": "Zr41Ge88O98", "method": "A stack is periodic, with two abrupt interfaces on Ge(001), and has no native oxide, interlayer, hydrogen or fixed charge. The insulator has just enough extra anions to take the electrons of the faces' cut bonds. The insulator was melted and quenched between the faces by the learned potential PET-MAD, with every mass set to 25 u, under restraints that keep the channel whole, its back bonds free of anions, the anions apart and the film unpolarised. Then r²SCAN relaxed it for up to about eight steps at one k-point, with the channel's inner planes held, and lined up the two sides by the potentials at their atoms. The insulator's edges are medians over 6 cells of the glass alone, which PET-MAD quenched and r²SCAN relaxed. They are from PBE0 with 1/ε∞ of exact exchange, in one snapshot of PET-MAD's zero-point and 300 K vibrations. The channel's edges are HSE06's at r²SCAN's lattice, with the valence edge raised as spin–orbit coupling raises r²SCAN's. The code is our DFT code, but for the channel's lattice and spin–orbit shift and the glass's ε∞, which are VASP's.", "check_against_measurements": {"summary": "This method failed its check, against internal photoemission from one group on 12 channels and photoemission from seven groups on silicon. Between channels, a change in the insulator's conduction edge over the channel's valence edge was 0.68 eV off (root mean square), where 0.5 was allowed and predicting no change gives 0.70. A change of insulator was 0.69 eV off for electrons, against 0.64, and 0.87 for holes, against 0.92. Without silica, both were about twice as far off as predicting no change. Against internal photoemission, the conduction edges of insulators other than silica lay 0.5 eV too low on silicon, on average, and 0.5 eV too high on germanium. Barriers for holes were 0.7 eV too high on average, and Al₂O₃'s and HfO₂'s on silicon 0.9 to 2.3 eV too high. Nine of the alloy channels weren't compared, SiGe among them. The channel's gap, which the barrier for electrons subtracts, is unchecked, as are the density, the permittivity and the bonds.", "properties": {}}, "caveats": ["The potential feels no long-range field, and it sets where the ions near the interface end up, and so the interface's dipole. Melting eight pairs again in r²SCAN moved their mean barriers by up to 0.7 eV, and the standard errors leave that out.", "A stack has a gap if r²SCAN gives it over 0.3 eV at its one k-point. The others are averaged in, and the mean is unsound if they are the majority.", "By our own rule, a cell is partly crystallised if its cations' strongest Bragg peak is over half a perfect crystal's. Glassy ones have 0.15 to 0.4 of it, and some lie between.", "The hybrid's gaps of these glasses can miss those of real films by about 2 eV either way. Silica's is 9.9 eV against a measured 8.9 (Afanas'ev and Stesmans, 2000)."], "this_stack": {"electron_barrier_ev": 1.708, "hole_barrier_ev": 3.122, "r2scan_gap_at_one_k_point_ev": 0.864}, "mean_of_all_stacks": {"electron_barrier_ev": 1.911, "hole_barrier_ev": 2.918, "percent_with_a_gap": 100.0}, "partly_crystallised": false, "strongest_bragg_peak_of_the_cations": 0.358, "mean_atom_of_the_channel_faces": {"bonds_to_insulator_anions": 2.125, "bonds_to_insulator_cations": 0.0, "bonds_along_the_face": 0.0, "share_with_under_four_bonds": 0.0}, "largest_force_left_ev_angstrom": 0.108, "quench_ps": 13.8, "structure_from_learned_potential": {"lattice_angstrom": [[11.361, 0.0, 0.0], [0.0, 11.361, 0.0], [0.0, 0.0, 31.087]], "sites_fractional": [["Ge", 0.0321, 0.0234, 0.4653], ["Ge", 0.2429, 0.2353, 0.4615], ["Ge", 0.9935, 0.5048, 0.4532], ["Ge", 0.2696, 0.7767, 0.457], ["Ge", 0.4972, 0.0014, 0.466], ["Ge", 0.7363, 0.2345, 0.4616], ["Ge", 0.5275, 0.5272, 0.4666], ["Ge", 0.737, 0.7329, 0.4539], ["Ge", 0.125, 0.3714, 0.4142], ["Ge", 0.3824, 0.1263, 0.4151], ["Ge", 0.1244, 0.8816, 0.4132], ["Ge", 0.3814, 0.6251, 0.4162], ["Ge", 0.626, 0.3807, 0.4168], ["Ge", 0.8832, 0.1261, 0.4167], ["Ge", 0.6193, 0.8782, 0.415], ["Ge", 0.8737, 0.6276, 0.4073], ["Ge", 0.0008, 0.2499, 0.3671], ["Ge", 0.2533, 0.0044, 0.3675], ["Ge", 0.0018, 0.755, 0.3661], ["Ge", 0.2523, 0.4994, 0.3692], ["Ge", 0.5027, 0.2541, 0.3687], ["Ge", 0.7522, 0.0004, 0.3695], ["Ge", 0.4995, 0.7517, 0.3675], ["Ge", 0.7489, 0.4973, 0.3661], ["Ge", 0.125, 0.125, 0.3198], ["Ge", 0.375, 0.375, 0.3198], ["Ge", 0.125, 0.625, 0.3198], ["Ge", 0.375, 0.875, 0.3198], ["Ge", 0.625, 0.125, 0.3198], ["Ge", 0.875, 0.375, 0.3198], ["Ge", 0.625, 0.625, 0.3198], ["Ge", 0.875, 0.875, 0.3198], ["Ge", 0.0, 0.0, 0.2741], ["Ge", 0.25, 0.25, 0.2741], ["Ge", 0.0, 0.5, 0.2741], ["Ge", 0.25, 0.75, 0.2741], ["Ge", 0.5, 0.0, 0.2741], ["Ge", 0.75, 0.25, 0.2741], ["Ge", 0.5, 0.5, 0.2741], ["Ge", 0.75, 0.75, 0.2741], ["Ge", 0.125, 0.375, 0.2284], ["Ge", 0.375, 0.125, 0.2284], ["Ge", 0.125, 0.875, 0.2284], ["Ge", 0.375, 0.625, 0.2284], ["Ge", 0.625, 0.375, 0.2284], ["Ge", 0.875, 0.125, 0.2284], ["Ge", 0.625, 0.875, 0.2284], ["Ge", 0.875, 0.625, 0.2284], ["Ge", 0.0, 0.25, 0.1827], ["Ge", 0.25, 0.0, 0.1827], ["Ge", 0.0, 0.75, 0.1827], ["Ge", 0.25, 0.5, 0.1827], ["Ge", 0.5, 0.25, 0.1827], ["Ge", 0.75, 0.0, 0.1827], ["Ge", 0.5, 0.75, 0.1827], ["Ge", 0.75, 0.5, 0.1827], ["Ge", 0.125, 0.125, 0.137], ["Ge", 0.375, 0.375, 0.137], ["Ge", 0.125, 0.625, 0.137], ["Ge", 0.375, 0.875, 0.137], ["Ge", 0.625, 0.125, 0.137], ["Ge", 0.875, 0.375, 0.137], ["Ge", 0.625, 0.625, 0.137], ["Ge", 0.875, 0.875, 0.137], ["Ge", 0.0048, 0.9974, 0.0883], ["Ge", 0.2467, 0.2485, 0.0912], ["Ge", 0.0021, 0.5009, 0.0926], ["Ge", 0.2483, 0.7501, 0.0892], ["Ge", 0.5032, 0.9994, 0.0893], ["Ge", 0.746, 0.2479, 0.09], ["Ge", 0.5039, 0.4983, 0.0895], ["Ge", 0.7534, 0.7421, 0.0911], ["Ge", 0.126, 0.3818, 0.047], ["Ge", 0.3636, 0.1185, 0.0452], ["Ge", 0.1139, 0.8576, 0.0394], ["Ge", 0.3815, 0.627, 0.0447], ["Ge", 0.615, 0.3623, 0.0419], ["Ge", 0.8749, 0.1267, 0.0446], ["Ge", 0.636, 0.8699, 0.0455], ["Ge", 0.8755, 0.6127, 0.0446], ["Ge", 0.9812, 0.2777, 0.003], ["Ge", 0.2664, 0.9685, 0.9978], ["Ge", 0.9468, 0.7564, 0.9878], ["Ge", 0.2642, 0.4924, 0.0008], ["Ge", 0.4521, 0.267, 0.998], ["Ge", 0.7788, 0.9761, 0.9998], ["Ge", 0.4911, 0.7696, 0.9981], ["Ge", 0.7641, 0.4662, 0.999], ["Zr", 0.6865, 0.2204, 0.8104], ["O", 0.3785, 0.3439, 0.8142], ["O", 0.8003, 0.7057, 0.9706], ["O", 0.151, 0.0381, 0.5971], ["O", 0.7725, 0.7257, 0.6491], ["Zr", 0.3635, 0.8607, 0.5489], ["O", 0.727, 0.1542, 0.6055], ["O", 0.1576, 0.8628, 0.7774], ["Zr", 0.2995, 0.0922, 0.6363], ["O", 0.5399, 0.7189, 0.9451], ["Zr", 0.5758, 0.1899, 0.7097], ["O", 0.9227, 0.9191, 0.8252], ["Zr", 0.2288, 0.8957, 0.8342], ["O", 0.7943, 0.5467, 0.8763], ["O", 0.2785, 0.8133, 0.8934], ["O", 0.6474, 0.6239, 0.7695], ["O", 0.0511, 0.8774, 0.6938], ["O", 0.9409, 0.3325, 0.6865], ["O", 0.728, 0.9709, 0.5608], ["O", 0.7633, 0.247, 0.5199], ["Zr", 0.9959, 0.4641, 0.8195], ["O", 0.2194, 0.6435, 0.6763], ["Zr", 0.7406, 0.6826, 0.7085], ["Zr", 0.2749, 0.4333, 0.8581], ["O", 0.271, 0.926, 0.6706], ["O", 0.8038, 0.403, 0.6021], ["O", 0.3565, 0.3801, 0.9773], ["O", 0.4894, 0.0153, 0.5246], ["O", 0.3747, 0.8845, 0.4778], ["O", 0.0589, 0.1818, 0.7841], ["O", 0.9671, 0.0504, 0.8959], ["O", 0.654, 0.3721, 0.8507], ["O", 0.937, 0.6338, 0.8137], ["O", 0.2505, 0.5093, 0.5756], ["O", 0.1405, 0.1425, 0.6766], ["Zr", 0.1284, 0.6308, 0.5471], ["O", 0.0578, 0.2285, 0.9579], ["O", 0.4023, 0.57, 0.7648], ["Zr", 0.8618, 0.2539, 0.6352], ["O", 0.9128, 0.9254, 0.6104], ["O", 0.6652, 0.5707, 0.603], ["O", 0.5757, 0.0955, 0.7693], ["O", 0.5859, 0.6543, 0.8612], ["O", 0.1695, 0.3938, 0.8073], ["O", 0.0515, 0.2925, 0.5149], ["O", 0.6401, 0.6305, 0.4819], ["Zr", 0.3498, 0.403, 0.7496], ["O", 0.6842, 0.9918, 0.956], ["O", 0.4505, 0.084, 0.6764], ["O", 0.8778, 0.4319, 0.481], ["O", 0.5287, 0.2632, 0.5707], ["Zr", 0.8675, 0.6062, 0.6007], ["O", 0.6994, 0.2888, 0.6724], ["O", 0.2647, 0.2294, 0.7506], ["O", 0.4634, 0.7207, 0.6418], ["O", 0.714, 0.227, 0.927], ["O", 0.9568, 0.3685, 0.8714], ["Zr", 0.449, 0.7521, 0.886], ["O", 0.772, 0.7316, 0.5646], ["O", 0.2867, 0.2739, 0.5151], ["O", 0.387, 0.9672, 0.6023], ["O", 0.9783, 0.5125, 0.5602], ["Zr", 0.1724, 0.6673, 0.9045], ["O", 0.0256, 0.7458, 0.9367], ["O", 0.3813, 0.8115, 0.7279], ["O", 0.2009, 0.5716, 0.9581], ["O", 0.6852, 0.0364, 0.6951], ["O", 0.9901, 0.998, 0.5191], ["Zr", 0.7578, 0.9952, 0.6301], ["Zr", 0.62, 0.7429, 0.5969], ["Zr", 0.9832, 0.7758, 0.7859], ["O", 0.9963, 0.7344, 0.5679], ["Zr", 0.7955, 0.36, 0.8979], ["O", 0.7918, 0.801, 0.89], ["O", 0.4949, 0.7581, 0.5524], ["O", 0.2746, 0.2355, 0.5951], ["Zr", 0.325, 0.6135, 0.6249], ["O", 0.0018, 0.4101, 0.7532], ["O", 0.2262, 0.7607, 0.5119], ["Zr", 0.1257, 0.1357, 0.9126], ["O", 0.4645, 0.4664, 0.5136], ["O", 0.6259, 0.125, 0.4774], ["O", 0.5121, 0.9274, 0.8858], ["O", 0.2175, 0.0283, 0.9476], ["O", 0.2607, 0.74, 0.5885], ["O", 0.9071, 0.9094, 0.9745], ["O", 0.6817, 0.5105, 0.6893], ["O", 0.6741, 0.3017, 0.7532], ["O", 0.8774, 0.3716, 0.9752], ["Zr", 0.9446, 0.0941, 0.8261], ["Zr", 0.058, 0.5428, 0.7022], ["O", 0.9882, 0.5793, 0.6461], ["O", 0.1966, 0.4152, 0.7089], ["Zr", 0.2318, 0.1968, 0.8128], ["Zr", 0.5042, 0.9872, 0.8243], ["Zr", 0.6912, 0.533, 0.8248], ["O", 0.3986, 0.8115, 0.8208], ["O", 0.6067, 0.8974, 0.6314], ["Zr", 0.138, 0.1823, 0.5537], ["O", 0.0878, 0.6738, 0.744], ["Zr", 0.7108, 0.6637, 0.9184], ["Zr", 0.881, 0.868, 0.5452], ["O", 0.7049, 0.4905, 0.9469], ["O", 0.8352, 0.8172, 0.7466], ["Zr", 0.1017, 0.2648, 0.7241], ["O", 0.1244, 0.5396, 0.8651], ["O", 0.4484, 0.4624, 0.6189], ["O", 0.3382, 0.0449, 0.8154], ["O", 0.6093, 0.8709, 0.7952], ["Zr", 0.8106, 0.4075, 0.7274], ["O", 0.9873, 0.2351, 0.5894], ["O", 0.1392, 0.0574, 0.8475], ["O", 0.6004, 0.8091, 0.716], ["O", 0.0936, 0.5823, 0.4864], ["O", 0.1626, 0.1072, 0.4848], ["Zr", 0.9093, 0.3591, 0.5396], ["Zr", 0.7145, 0.9532, 0.751], ["O", 0.8958, 0.0921, 0.6642], ["Zr", 0.6229, 0.4298, 0.6349], ["O", 0.8236, 0.2055, 0.8505], ["Zr", 0.4941, 0.7254, 0.7683], ["Zr", 0.0414, 0.9976, 0.6492], ["O", 0.5823, 0.1287, 0.8531], ["Zr", 0.2006, 0.8003, 0.7127], ["O", 0.817, 0.4312, 0.7945], ["O", 0.4648, 0.3308, 0.7107], ["O", 0.4742, 0.182, 0.9513], ["O", 0.8327, 0.8165, 0.486], ["Zr", 0.3875, 0.3708, 0.5608], ["Zr", 0.4588, 0.8869, 0.6707], ["Zr", 0.6303, 0.1277, 0.5462], ["O", 0.3827, 0.8727, 0.9799], ["O", 0.8062, 0.0874, 0.7814], ["O", 0.2256, 0.2643, 0.8787], ["O", 0.083, 0.7926, 0.8562], ["O", 0.3428, 0.5913, 0.8825], ["Zr", 0.5991, 0.1025, 0.9191], ["O", 0.8782, 0.5749, 0.7225], ["Zr", 0.9439, 0.8707, 0.8925]]}, "structure_after_r2scan": {"lattice_angstrom": [[11.361, 0.0, 0.0], [0.0, 11.361, 0.0], [0.0, 0.0, 31.087]], "sites_fractional": [["Ge", 0.0307, 0.0213, 0.4624], ["Ge", 0.2379, 0.233, 0.4587], ["Ge", 0.992, 0.5015, 0.4511], ["Ge", 0.2707, 0.7751, 0.4538], ["Ge", 0.4969, 0.9977, 0.4631], ["Ge", 0.7318, 0.2263, 0.4594], ["Ge", 0.5281, 0.5254, 0.4632], ["Ge", 0.7368, 0.7313, 0.4516], ["Ge", 0.1222, 0.3689, 0.4128], ["Ge", 0.3819, 0.1265, 0.4146], ["Ge", 0.1235, 0.8791, 0.4121], ["Ge", 0.3812, 0.6235, 0.4147], ["Ge", 0.6268, 0.3771, 0.4162], ["Ge", 0.8826, 0.1248, 0.4158], ["Ge", 0.6187, 0.8752, 0.4137], ["Ge", 0.874, 0.6263, 0.4063], ["Ge", 0.9988, 0.2482, 0.3657], ["Ge", 0.2526, 0.0039, 0.3668], ["Ge", 0.0013, 0.7538, 0.3647], ["Ge", 0.251, 0.498, 0.368], ["Ge", 0.5022, 0.2533, 0.3674], ["Ge", 0.7512, 0.999, 0.3685], ["Ge", 0.4988, 0.7505, 0.366], ["Ge", 0.7487, 0.4957, 0.3652], ["Ge", 0.125, 0.125, 0.3198], ["Ge", 0.375, 0.375, 0.3198], ["Ge", 0.125, 0.625, 0.3198], ["Ge", 0.375, 0.875, 0.3198], ["Ge", 0.625, 0.125, 0.3198], ["Ge", 0.875, 0.375, 0.3198], ["Ge", 0.625, 0.625, 0.3198], ["Ge", 0.875, 0.875, 0.3198], ["Ge", 0.0, 0.0, 0.2741], ["Ge", 0.25, 0.25, 0.2741], ["Ge", 0.0, 0.5, 0.2741], ["Ge", 0.25, 0.75, 0.2741], ["Ge", 0.5, 0.0, 0.2741], ["Ge", 0.75, 0.25, 0.2741], ["Ge", 0.5, 0.5, 0.2741], ["Ge", 0.75, 0.75, 0.2741], ["Ge", 0.125, 0.375, 0.2284], ["Ge", 0.375, 0.125, 0.2284], ["Ge", 0.125, 0.875, 0.2284], ["Ge", 0.375, 0.625, 0.2284], ["Ge", 0.625, 0.375, 0.2284], ["Ge", 0.875, 0.125, 0.2284], ["Ge", 0.625, 0.875, 0.2284], ["Ge", 0.875, 0.625, 0.2284], ["Ge", 0.0, 0.25, 0.1827], ["Ge", 0.25, 0.0, 0.1827], ["Ge", 0.0, 0.75, 0.1827], ["Ge", 0.25, 0.5, 0.1827], ["Ge", 0.5, 0.25, 0.1827], ["Ge", 0.75, 0.0, 0.1827], ["Ge", 0.5, 0.75, 0.1827], ["Ge", 0.75, 0.5, 0.1827], ["Ge", 0.125, 0.125, 0.137], ["Ge", 0.375, 0.375, 0.137], ["Ge", 0.125, 0.625, 0.137], ["Ge", 0.375, 0.875, 0.137], ["Ge", 0.625, 0.125, 0.137], ["Ge", 0.875, 0.375, 0.137], ["Ge", 0.625, 0.625, 0.137], ["Ge", 0.875, 0.875, 0.137], ["Ge", 0.0036, 0.999, 0.0884], ["Ge", 0.2451, 0.2507, 0.0912], ["Ge", 0.9998, 0.5036, 0.0922], ["Ge", 0.2463, 0.7522, 0.089], ["Ge", 0.5025, 0.0011, 0.089], ["Ge", 0.745, 0.2487, 0.09], ["Ge", 0.5019, 0.5003, 0.0895], ["Ge", 0.7515, 0.7446, 0.0902], ["Ge", 0.1253, 0.3857, 0.046], ["Ge", 0.3629, 0.1221, 0.045], ["Ge", 0.112, 0.8614, 0.0387], ["Ge", 0.3796, 0.6306, 0.0435], ["Ge", 0.6135, 0.3645, 0.0417], ["Ge", 0.8753, 0.13, 0.0434], ["Ge", 0.6354, 0.8745, 0.0428], ["Ge", 0.8745, 0.6172, 0.0431], ["Ge", 0.9794, 0.2837, 0.002], ["Ge", 0.2622, 0.9757, 0.9981], ["Ge", 0.9463, 0.7641, 0.9877], ["Ge", 0.2629, 0.4965, 0.9989], ["Ge", 0.4501, 0.27, 0.9979], ["Ge", 0.7784, 0.9834, 0.9969], ["Ge", 0.4852, 0.7775, 0.9968], ["Ge", 0.7613, 0.4701, 0.9996], ["Zr", 0.6863, 0.2378, 0.8077], ["O", 0.3759, 0.3551, 0.8122], ["O", 0.7963, 0.7197, 0.9713], ["O", 0.1509, 0.045, 0.5928], ["O", 0.7706, 0.7832, 0.6497], ["Zr", 0.3638, 0.8605, 0.546], ["O", 0.7341, 0.1333, 0.5999], ["O", 0.1486, 0.8762, 0.7761], ["Zr", 0.2974, 0.0999, 0.633], ["O", 0.5337, 0.7301, 0.943], ["Zr", 0.572, 0.1953, 0.7057], ["O", 0.9189, 0.9266, 0.8244], ["Zr", 0.2245, 0.9048, 0.8323], ["O", 0.8006, 0.5587, 0.8805], ["O", 0.2773, 0.8208, 0.8907], ["O", 0.6525, 0.6415, 0.7678], ["O", 0.0428, 0.8767, 0.6922], ["O", 0.9247, 0.3201, 0.6861], ["O", 0.7223, 0.9276, 0.5651], ["O", 0.7572, 0.2421, 0.5174], ["Zr", 0.9993, 0.4732, 0.8163], ["O", 0.2158, 0.6548, 0.675], ["Zr", 0.739, 0.6951, 0.7043], ["Zr", 0.2743, 0.4425, 0.8564], ["O", 0.2564, 0.9356, 0.6675], ["O", 0.7962, 0.4042, 0.5981], ["O", 0.3564, 0.3837, 0.9766], ["O", 0.4918, 0.006, 0.5223], ["O", 0.372, 0.8856, 0.4752], ["O", 0.0525, 0.1932, 0.7821], ["O", 0.9648, 0.0595, 0.8945], ["O", 0.6663, 0.3959, 0.8459], ["O", 0.9089, 0.6407, 0.8115], ["O", 0.2539, 0.5085, 0.5735], ["O", 0.1395, 0.1511, 0.6729], ["Zr", 0.1343, 0.6257, 0.5435], ["O", 0.0538, 0.2397, 0.9554], ["O", 0.4013, 0.5808, 0.7588], ["Zr", 0.8506, 0.2453, 0.6321], ["O", 0.9265, 0.9285, 0.6056], ["O", 0.6807, 0.5963, 0.6114], ["O", 0.5724, 0.1072, 0.7666], ["O", 0.592, 0.6667, 0.8595], ["O", 0.1696, 0.4036, 0.8043], ["O", 0.038, 0.28, 0.5091], ["O", 0.6384, 0.6296, 0.479], ["Zr", 0.3457, 0.4126, 0.748], ["O", 0.6903, 0.0079, 0.9518], ["O", 0.4447, 0.0907, 0.6734], ["O", 0.8733, 0.434, 0.4792], ["O", 0.5206, 0.2502, 0.5638], ["Zr", 0.876, 0.5953, 0.5953], ["O", 0.6784, 0.2865, 0.6613], ["O", 0.2585, 0.2383, 0.7487], ["O", 0.4602, 0.726, 0.6387], ["O", 0.701, 0.2464, 0.9237], ["O", 0.9563, 0.3777, 0.8658], ["Zr", 0.4502, 0.7609, 0.8821], ["O", 0.7811, 0.7129, 0.5587], ["O", 0.2776, 0.2789, 0.5121], ["O", 0.3795, 0.9684, 0.5998], ["O", 0.9847, 0.5018, 0.5572], ["Zr", 0.1709, 0.6766, 0.9026], ["O", 0.0248, 0.7504, 0.936], ["O", 0.3758, 0.8247, 0.7256], ["O", 0.2042, 0.5726, 0.9541], ["O", 0.6858, 0.0423, 0.6934], ["O", 0.9851, 0.9911, 0.5151], ["Zr", 0.7652, 0.9747, 0.6324], ["Zr", 0.6319, 0.7641, 0.5912], ["Zr", 0.9739, 0.7841, 0.7852], ["O", 0.0021, 0.7256, 0.5654], ["Zr", 0.7928, 0.3724, 0.8956], ["O", 0.7914, 0.8065, 0.8893], ["O", 0.4971, 0.7597, 0.5504], ["O", 0.2726, 0.2422, 0.5924], ["Zr", 0.3258, 0.617, 0.6233], ["O", 0.0046, 0.4245, 0.7477], ["O", 0.2317, 0.754, 0.5089], ["Zr", 0.1238, 0.1438, 0.9117], ["O", 0.4645, 0.4642, 0.5104], ["O", 0.6267, 0.1139, 0.476], ["O", 0.5094, 0.9397, 0.8821], ["O", 0.2105, 0.0346, 0.9476], ["O", 0.2606, 0.7377, 0.5859], ["O", 0.9079, 0.9174, 0.9714], ["O", 0.6854, 0.516, 0.6901], ["O", 0.6883, 0.299, 0.7463], ["O", 0.8741, 0.3774, 0.9748], ["Zr", 0.9404, 0.1026, 0.8256], ["Zr", 0.0622, 0.5573, 0.7009], ["O", 0.9851, 0.5785, 0.6443], ["O", 0.1953, 0.4219, 0.7048], ["Zr", 0.2249, 0.2058, 0.8107], ["Zr", 0.5, 0.0026, 0.8211], ["Zr", 0.7189, 0.5653, 0.8227], ["O", 0.3946, 0.8211, 0.8176], ["O", 0.5927, 0.9134, 0.6287], ["Zr", 0.1337, 0.1866, 0.5512], ["O", 0.0883, 0.6807, 0.7465], ["Zr", 0.7072, 0.6715, 0.9204], ["Zr", 0.8858, 0.8577, 0.5436], ["O", 0.6995, 0.5013, 0.9485], ["O", 0.8306, 0.8269, 0.7459], ["Zr", 0.0986, 0.2712, 0.7204], ["O", 0.1241, 0.5526, 0.8605], ["O", 0.456, 0.4667, 0.6137], ["O", 0.3323, 0.0545, 0.8129], ["O", 0.6034, 0.8833, 0.7924], ["Zr", 0.8168, 0.4195, 0.7261], ["O", 0.9818, 0.2396, 0.5871], ["O", 0.1347, 0.0669, 0.8456], ["O", 0.594, 0.8128, 0.713], ["O", 0.0944, 0.5801, 0.4832], ["O", 0.1613, 0.1039, 0.482], ["Zr", 0.9025, 0.3527, 0.5358], ["Zr", 0.7123, 0.9652, 0.75], ["O", 0.8974, 0.0878, 0.6612], ["Zr", 0.6268, 0.4442, 0.6334], ["O", 0.8185, 0.2147, 0.8495], ["Zr", 0.4921, 0.7363, 0.7647], ["Zr", 0.0478, 0.9971, 0.6467], ["O", 0.5788, 0.1447, 0.8498], ["Zr", 0.1958, 0.8113, 0.7125], ["O", 0.8218, 0.4376, 0.7914], ["O", 0.463, 0.3369, 0.7115], ["O", 0.47, 0.185, 0.9508], ["O", 0.8303, 0.8184, 0.4833], ["Zr", 0.3858, 0.3715, 0.5574], ["Zr", 0.4512, 0.8911, 0.6663], ["Zr", 0.6253, 0.1212, 0.5458], ["O", 0.3772, 0.8803, 0.9789], ["O", 0.8031, 0.0946, 0.7813], ["O", 0.2214, 0.273, 0.8761], ["O", 0.0782, 0.7989, 0.8548], ["O", 0.3432, 0.6012, 0.8787], ["Zr", 0.5947, 0.1138, 0.9163], ["O", 0.8802, 0.5922, 0.7193], ["Zr", 0.941, 0.878, 0.8934]]}, "definitions": "The barrier for holes is the channel's valence edge less the insulator's, and that for electrons is the insulator's conduction edge less the channel's. By our own rule, the glass's valence edge passes over one filled level for every 20 anions, which in oxides usually puts it 0.2 to 0.7 eV under the highest, and with nitrogen can put it further. Its conduction edge passes over up to as many empty levels that are spread over fewer than ten atoms.", "run_times": ["r²SCAN and HSE06 on the channel's crystal in our DFT code (8 atoms): 44 s on 16 vCPUs (Intel Xeon).", "melt, quench and vibrations of the glass with PET-MAD, 6 runs (99 atoms): 888 to 1,535 s each on 4 vCPUs (AMD EPYC, Intel Xeon).", "r²SCAN relaxation of the glass in our DFT code, 6 runs (99 atoms): 70 to 394 s each on 16 vCPUs (AMD EPYC, Intel Xeon).", "levels of the glass in our DFT code, once with HSE06 and twice with dielectric-dependent PBE0, 6 runs (99 atoms): 195 to 486 s each on 16 vCPUs (AMD EPYC, Intel Xeon).", "melt and quench of the insulator on the channel with PET-MAD, 10 runs (227 atoms): 571 to 2,848 s each on 16 vCPUs (AMD EPYC, Intel Xeon).", "r²SCAN relaxation of the stack in our DFT code, 10 runs (227 atoms): 217 to 574 s each on 16 vCPUs (AMD EPYC, Intel Xeon)."]}